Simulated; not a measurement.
{"formula": "BaRhCuSb2", "space_group": "P4/nmm", "property": "band gap", "method": {"name": "HSE06, without phonons or spin–orbit coupling, but for the values that name the coupling", "program": "dft", "known_error": "In our tests HSE06 closed several narrow gaps, of up to 0.3 eV, and an optical one of 0.75 eV. A zero can also be false where the real crystal has a lower symmetry."}, "values": {"band_gap_eV": 0.0, "band_gap_with_spin_orbit_eV": 0.0}, "structure": {"origin_choice": 2, "cell": {"a": 4.7, "c": 10.638}, "sites": [["Ba", "2c", 0.25, 0.25, 0.2414], ["Rh", "2c", 0.25, 0.25, 0.6151], ["Cu", "2a", 0.75, 0.25, 0], ["Sb", "2b", 0.75, 0.25, 0.5], ["Sb", "2c", 0.25, 0.25, 0.8689]], "relaxed_in": "r²SCAN", "starting_structure": "a calculated one from the Open Quantum Materials Database"}, "ground_state": {"method": "r²SCAN", "program": "dft", "energy_above_hull_meV_per_atom": 24, "band_gap_eV": 0.0, "band_gap_with_spin_orbit_eV": 0.0, "magnetic_order": "none"}, "notes_on_the_results": {"notes": ["When HSE06 is made self-consistent with spin–orbit coupling, there is still no gap."]}, "run_times": {"this_property": ["HSE06 single point with band energies (10 atoms, 64 k-points, bands at 5 k-points): 29 s on 16 vCPUs (AMD EPYC).", "r²SCAN+SOC single point with band energies (10 atoms, 128 k-points, with a search for the band edges over many further k-points): 38 s on 16 vCPUs (AMD EPYC).", "HSE06+SOC single point with band energies (10 atoms, 64 k-points, bands at 4 k-points): 1.9 min on 32 vCPUs (AMD EPYC).", "Together these used 78 vCPU-minutes."]}}